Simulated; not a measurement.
{"formula": "C10H10AgN3O5", "space_group": "P-1", "property": "refractive index and optical absorption", "method": {"name": "r²SCAN+rVV10 by independent particles, moved to HSE06's gap, without excitons, local fields, phonons or spin–orbit coupling", "program": "dft", "known_error": "In our tests on three crystals of molecules or rare-gas atoms the refractive index was 6 to 9% too high, partly because their relaxed cells are denser than the measured ones."}, "notes": ["Local fields, which are strong in a molecule or a molecular ion, would lower the index most along its bonds, and can halve the birefringence, though they hardly changed a carbonate's.", "The onsets rest on HSE06's gap, which is too narrow in such crystals, and leave out excitons, which lower a real edge and so take back much of that error, or reverse it. In our two tests, that gap lay 0.3 and 0.4 eV above the measured edge of absorption.", "Coordinates of k are in the reciprocal axes of the conventional cell.", "The remaining notes are on the crystal's structure and ground state.", "r²SCAN+rVV10 puts Cu's and Ag's filled d levels too high, so such a compound's gap is typically 0.6 to 1.1 eV too narrow, and can close."], "structure": {"cell": {"a": 8.049, "b": 8.308, "c": 10.4, "alpha": 70.72, "beta": 75.84, "gamma": 59.77}, "sites": [["Ag", "2i", 0.1179, 0.4202, 0.2988], ["C", "2i", 0.0177, 0.7463, 0.0314], ["C", "2i", 0.0859, 0.1303, 0.0802], ["C", "2i", 0.1936, 0.3854, 0.889], ["C", "2i", 0.204, 0.0257, 0.487], ["C", "2i", 0.2485, 0.136, 0.0967], ["C", "2i", 0.2572, 0.8715, 0.6023], ["C", "2i", 0.2737, 0.2023, 0.5776], ["C", "2i", 0.3052, 0.2649, 0.9987], ["C", "2i", 0.3184, 0.8885, 0.7094], ["C", "2i", 0.3252, 0.0562, 0.6963], ["O", "2i", 0.2122, 0.6323, 0.3979], ["O", "2i", 0.2499, 0.709, 0.6153], ["O", "2i", 0.3788, 0.5638, 0.208], ["O", "2i", 0.4343, 0.7231, 0.3071], ["O", "2i", 0.4614, 0.2729, 0.0136], ["N", "2i", 0.036, 0.3795, 0.875], ["N", "2i", 0.214, 0.1864, 0.475], ["N", "2i", 0.3439, 0.6407, 0.3044], ["H", "2i", 0.0382, 0.0308, 0.154], ["H", "2i", 0.1465, 0.7446, 0.0476], ["H", "2i", 0.1543, 0.0183, 0.4023], ["H", "2i", 0.2326, 0.4882, 0.811], ["H", "2i", 0.2294, 0.7002, 0.528], ["H", "2i", 0.2818, 0.3336, 0.5626], ["H", "2i", 0.3333, 0.0395, 0.182], ["H", "2i", 0.3631, 0.7702, 0.7994], ["H", "2i", 0.3712, 0.0742, 0.7777], ["H", "2i", 0.5031, 0.3467, 0.9277]], "relaxed_in": "r²SCAN+rVV10", "starting_structure": "a measured one from the Crystallography Open Database"}, "values": {"refractive_index_at_long_wavelengths": 1.78, "electronic_permittivity": 3.18, "refractive_index_at_589_nm": 1.83, "refractive_index_at_589_nm_by_polarisation": {"at 58° from a": 1.64, "at 32° from c": 1.88, "at 26° from b": 1.95}, "birefringence_at_long_wavelengths": 0.279, "birefringence_at_589_nm": 0.307, "abbe_number": 23, "onset_of_direct_absorption_at_1_per_μm_eV": 4.03, "onset_above_band_gap_eV": 0.1, "onset_of_direct_absorption_at_10_per_μm_eV": 4.79, "direct_absorption_at_589_nm_per_μm": 0, "efficiency_of_an_ideal_solar_cell_0.5_μm_thick_by_direct_absorption_percent": 0.0}, "ground_state": {"method": "r²SCAN+rVV10", "program": "dft", "energy_above_hull_meV_per_atom": 372, "magnetic_order": "none"}, "notes_on_the_results": {"notes": ["Every transition is moved up by 1.07 eV, which makes the least direct gap 4.03 eV, as in HSE06. The band gap in HSE06 is 3.92 eV, and without phonons nothing is absorbed between the two.", "The transition across r²SCAN+rVV10's least direct gap, at a point near k = (−0.07, 0.3, 0.45), is weak: its Kane energy 2|p|²/m is 0.19 eV, as a mean over polarisations. The first transition at that point whose mean Kane energy is 1 eV or more lies 1.80 eV higher.", "Some polarisation reaches 1 per μm at 4.03 eV, and at 4.49 eV all of them do, a spread of 0.46 eV. The first polarisation lies at 31° from c and the last at 49° from a, 68° apart.", "Up to 11 eV, the mean ε₂, smoothed by 0.1 eV, has peaks of 2.9 at 5.1 eV, 4.5 at 6.0 eV and 4.1 at 6.8 eV."]}, "run_times": {"this_property": ["HSE06 single point with band energies (58 atoms, 18 k-points, bands at 7 k-points): 52 s on 32 vCPUs (Intel Xeon).", "r²SCAN+rVV10 single point with independent-particle optics (58 atoms, 32 k-points, 252 bands, k·p interpolation between the k-points): 97 s on 16 vCPUs (Intel Xeon).", "r²SCAN+rVV10 single point with independent-particle optics (58 atoms, 32 k-points, 1 k-point for the optics, 81 empty bands): 49 s on 16 vCPUs (Intel Xeon).", "Together these used 67 vCPU-minutes."]}}